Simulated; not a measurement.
{"material": "MoSi₂ on AlSb(001)", "family": "semiconductors under one contact", "design": {"semiconductor": "AlSb", "face": "(001)", "contact": "MoSi2"}, "name": "MoSi₂ on AlSb(001)", "semiconductor": "AlSb", "semiconductor_face": "(001)", "contact": "MoSi2", "contact_structure": "MoSi₂ type", "contact_space_group": "I4/mmm", "spin": "none, so any magnetic order is left out", "terminating_element": null, "segregated_element": null, "method": "Periodic cells of alternating semiconductor and contact, each with two interfaces and its own orientation of the contact, which takes the strain. The learned potential PET-MAD chose each cell's endings and arrangement. Our DFT code then relaxed all but the semiconductor's middle in r²SCAN (PAW, 480 eV). A barrier joins r²SCAN's Fermi level to the bulk's HSE06 band edges through the electrostatic potential in that middle, with spin–orbit coupling in the valence edge. It and the interface energy are means of the cell's two interfaces. The interface energy is against the bulk semiconductor and the strained contact, whose strain energy is the learned potential's, at the chemical potentials given, and against the pure element for any added atoms. A relaxation has settled once its forces are under 0.12 eV/Å and the next step promises under 0.03 eV, or once they are under 0.35 eV/Å and two steps have gained under 0.03 eV.", "check_against_measurements": {"summary": "The calculated electron barriers were compared with 84 published values, for cleanly laid metals and a few silicides on 16 semiconductors, and their difference between two semiconductors under one contact was 0.42 eV off (root mean square), or 0.38 eV without two partly finished cases. Diamond, SiC, GaN and ZnO were then set aside, as their barriers had been 0.6 to 1.2 eV off in separate checks of changing the contact, and on the other eleven it was 0.30 eV off, against 0.58 eV for predicting none, with barriers that were 0.16 eV too low on average, and nearly 0.4 eV on ZnS, ZnTe and CdTe. The difference between two contacts on one III–V crystal was worse than predicting none, and so was that between two nitrides or other such compounds on Si or Ge. On Ge, counting a later comparison, six of the seven contacts that were calculated under 0.35 eV measure 0.49 to 0.60. The ordered alloys, InAs, GaSb, AlSb, AlP, BP, BAs, BeTe, CdSe, the polar faces of CdS, compound contacts on any of these but Si and Ge, hole barriers, interface energies and the effect of changing the face are unchecked.", "properties": {"electron barrier": {"bar": "missed, with an error in a change of 0.42 eV, against a bar of 0.40 and 1.50 for predicting no change, once two partly finished cases are counted", "least_change_taken_as_resolved": "0.45 eV"}}, "failed": {"a barrier's change between two contacts on one III–V crystal": "an error in a change of 0.22 eV, against a bar of 0.40 and 0.17 for predicting no change", "a barrier's change between two nitrides or other such compounds on Si or Ge": "an error in a change of 0.36 eV, against a bar of 0.40 and 0.26 for predicting no change"}}, "notes": ["every interface is clean and at 0 K; the search lets the outer 3 to 4 Å of each crystal mix, which for a reactive metal can take up most or all of the contact, as that may be only 11 Å thick", "the search is short and can miss the lowest arrangement, and the barriers have no image lowering or band bending", "the k-mesh is shifted to leave out the zone's centre, so states at a band's very edge aren't sampled; a negative barrier means that the Fermi level lies in the band, and its size is rough", "VASP supplied the band edges' small steps from the k-mesh to the true extrema, and the spin–orbit shift"], "electron_barrier_eV": 1.04, "hole_barrier_eV": 0.53, "hse06_band_gap_eV": 1.57, "interface_energy_J_per_m2": 1.96, "values_are": "means over the cells", "cells_without_a_result": 0, "barrier_standard_error_eV": 0.08, "barrier_standard_error_is": "from these cells' scatter", "chemical_potentials_against_the_elements_eV": {"Al": -0.27, "Sb": -0.27, "Mo": -0.71, "Si": -0.35}, "cells": [{"contact_face": "(001)", "contact_strains_percent": [1.7, 1.7], "area_angstrom2": 95.5, "formula": "Al46Mo36Sb40Si68", "electron_barrier_eV": 0.98, "hole_barrier_eV": 0.59, "interface_energy_J_per_m2": 1.97, "rough_electron_barriers_at_the_semiconductors_upper_and_lower_faces_from_the_field_in_its_middle_eV": [0.92, 1.04], "k_mesh": [4, 4, 1], "largest_force_eV_per_angstrom": 0.103, "relaxation_settled": true, "thickest_mixed_layer_angstrom": 0.0, "contact_atoms": 104, "contact_atoms_over_3.6_angstrom_from_the_semiconductors": 69, "structure_from_the_learned_potential": {"lattice_angstrom": [[4.37, 8.74, 0.0], [-8.74, 4.37, 0.0], [0.643, -1.194, 41.427]], "species": ["Si", "Si", "Si", "Si", "Si", "Si", "Si", "Si", "Si", "Mo", "Mo", "Mo", "Mo", "Mo", "Mo", "Mo", "Mo", "Mo", "Si", "Si", "Si", "Si", "Si", "Si", "Al", "Al", "Al", "Al", "Al", "Al", "Sb", "Sb", "Sb", "Sb", "Sb", "Al", "Al", "Al", "Al", "Al", "Sb", "Sb", "Sb", "Sb", "Sb", "Al", "Al", "Al", "Al", "Al", "Sb", "Sb", "Sb", "Sb", "Sb", "Al", "Al", "Al", "Al", "Al", "Sb", "Sb", "Sb", "Sb", "Sb", "Al", "Al", "Al", "Al", "Al", "Sb", "Sb", "Sb", "Sb", "Sb", "Al", "Al", "Al", "Al", "Al", "Sb", "Sb", "Sb", "Sb", "Sb", "Al", "Al", "Al", "Al", "Al", "Sb", "Sb", "Sb", "Sb", "Sb", "Al", "Al", "Al", "Al", "Al", "Sb", "Sb", "Sb", "Sb", "Sb", "Al", "Al", "Al", "Al", "Al", "Si", "Si", "Si", "Si", "Si", "Si", "Si", "Si", "Mo", "Mo", "Mo", "Mo", "Mo", "Mo", "Mo", "Mo", "Mo", "Si", "Si", "Si", "Si", "Si", "Si", "Si", "Si", "Si", "Si", "Si", "Si", "Si", "Si", "Si", "Si", "Si", "Si", "Mo", "Mo", "Mo", "Mo", "Mo", "Mo", "Mo", "Mo", "Mo", "Si", "Si", "Si", "Si", "Si", "Si", "Si", "Si", "Si", "Si", "Si", "Si", "Si", "Si", "Si", "Si", "Si", "Si", "Mo", "Mo", "Mo", "Mo", "Mo", "Mo", "Mo", "Mo", "Mo", "Si", "Si", "Si", "Si", "Si", "Si", "Si", "Si", "Si"], "cartesian_positions_angstrom": [[-6.478, 4.106, -15.383], [-0.632, 8.476, -15.359], [-5.014, 7.038, -15.363], [0.818, 4.116, -15.356], [-3.553, 2.625, -15.341], [-0.645, 1.186, -15.322], [-3.555, 9.92, -15.298], [-2.075, 5.55, -15.271], [2.259, 7.022, -15.234], [-2.823, 7.724, -14.141], [-4.326, 4.821, -14.12], [-5.742, 9.17, -14.107], [1.514, 9.229, -14.075], [-4.258, 12.156, -14.072], [0.084, 6.298, -14.055], [-1.36, 3.321, -14.056], [-7.175, 6.325, -14.058], [-1.361, 10.661, -14.054], [-6.48, 4.124, -12.904], [-0.727, 8.408, -12.878], [0.804, 4.184, -12.885], [-3.651, 2.773, -12.846], [-4.864, 7.002, -12.841], [-0.494, 1.157, -12.82], [-3.551, 9.864, -12.646], [-2.14, 5.541, -12.561], [2.313, 6.979, -12.496], [-6.795, 6.582, -11.365], [-1.242, 10.82, -11.331], [-1.982, 2.224, -11.116], [-2.158, 8.594, -10.182], [2.086, 4.574, -10.138], [2.126, 8.529, -10.09], [-6.516, 4.301, -9.985], [-2.112, 4.589, -9.95], [-4.407, 8.744, -8.622], [4.304, 8.65, -8.521], [-0.036, 8.724, -8.503], [-4.311, 4.437, -8.463], [0.064, 4.433, -8.43], [-4.358, 2.198, -6.98], [-4.377, 6.622, -6.96], [-4.367, 10.866, -6.965], [-0.001, 2.154, -6.997], [-0.001, 6.592, -6.892], [2.185, 6.555, -5.408], [-2.185, 2.185, -5.408], [-2.185, 6.555, -5.408], [-2.185, 10.925, -5.408], [-6.555, 6.555, -5.408], [2.185, 8.74, -3.863], [-2.185, 4.37, -3.863], [-2.185, 8.74, -3.863], [-6.555, 4.37, -3.863], [2.185, 4.37, -3.863], [-4.37, 8.74, -2.318], [0.0, 0.0, -2.318], [0.0, 4.37, -2.318], [0.0, 8.74, -2.318], [-4.37, 4.37, -2.318], [-4.37, 10.925, -0.772], [0.0, 2.185, -0.772], [0.0, 6.555, -0.772], [-4.37, 2.185, -0.772], [-4.37, 6.555, -0.772], [-2.185, 6.555, 0.772], [-2.185, 10.925, 0.772], [-6.555, 6.555, 0.772], [2.185, 6.555, 0.772], [-2.185, 2.185, 0.772], [-2.185, 8.74, 2.318], [-6.555, 4.37, 2.318], [2.185, 4.37, 2.318], [2.185, 8.74, 2.318], [-2.185, 4.37, 2.318], [0.0, 4.37, 3.863], [0.0, 8.74, 3.863], [-4.37, 4.37, 3.863], [-4.37, 8.74, 3.863], [-4.37, 13.11, 3.863], [0.0, 6.555, 5.408], [-4.37, 2.185, 5.408], [-4.37, 6.555, 5.408], [-4.37, 10.925, 5.408], [0.0, 2.185, 5.408], [-6.562, 6.609, 6.969], [2.19, 6.498, 6.969], [-2.186, 2.149, 6.958], [-2.186, 6.552, 6.9], [-2.186, 10.959, 6.958], [-2.204, 8.716, 8.43], [-2.166, 4.39, 8.434], [2.197, 8.68, 8.514], [-6.568, 4.426, 8.514], [-6.553, 8.738, 8.626], [-0.047, 8.554, 9.974], [-4.328, 4.548, 9.977], [4.369, 8.735, 10.085], [-0.086, 4.457, 10.099], [-4.281, 8.646, 10.1], [0.0, 10.919, 11.178], [-0.217, 2.209, 11.609], [-4.146, 10.892, 11.614], [-4.182, 6.55, 11.769], [-0.191, 6.555, 11.77], [2.25, 6.311, 12.928], [-6.627, 6.798, 12.935], [-2.608, 1.912, 13.078], [-1.755, 11.232, 13.079], [-2.189, 6.545, 14.174], [-6.587, 4.957, 14.517], [2.227, 8.138, 14.52], [-3.655, 3.737, 14.537], [-0.704, 9.373, 14.545], [0.722, 5.035, 14.591], [-5.079, 8.055, 14.597], [-3.776, 10.944, 14.636], [-0.586, 2.14, 14.637], [-2.9, 1.461, 15.74], [-1.461, 11.633, 15.741], [-7.242, 7.273, 15.782], [-1.42, 4.333, 15.776], [2.88, 5.819, 15.784], [-2.94, 8.76, 15.776], [0.024, 7.286, 15.811], [-4.366, 13.098, 15.819], [-4.39, 5.807, 15.816], [-2.181, 6.546, 16.948], [-3.637, 3.64, 17.044], [2.161, 8.001, 17.053], [-6.524, 5.092, 17.053], [-0.724, 9.454, 17.047], [0.72, 5.083, 17.076], [-5.082, 8.01, 17.079], [-0.724, 2.206, 17.097], [-3.64, 10.889, 17.097], [-1.451, 11.646, 18.361], [1.458, 10.192, 18.361], [-4.367, 13.103, 18.359], [-2.904, 8.713, 18.341], [-0.012, 7.276, 18.343], [-5.832, 10.194, 18.367], [-4.35, 5.82, 18.346], [-1.459, 4.384, 18.341], [-7.272, 7.274, 18.365], [-3.638, 10.915, 19.636], [-0.726, 9.462, 19.628], [2.185, 8.006, 19.639], [-5.094, 8.005, 19.638], [-2.181, 6.547, 19.629], [0.73, 5.09, 19.638], [-6.55, 5.088, 19.639], [-3.638, 3.631, 19.628], [-0.726, 2.179, 19.635], [-1.453, 11.648, 20.913], [1.459, 10.19, 20.914], [-4.368, 13.104, 20.914], [-2.91, 8.733, 20.912], [0.002, 7.277, 20.907], [-5.825, 10.192, 20.922], [-4.364, 5.821, 20.907], [-1.453, 4.366, 20.912], [-7.28, 7.28, 20.915], [-3.642, 10.92, 22.239], [-0.726, 9.461, 22.228], [2.188, 8.006, 22.237], [-5.095, 8.009, 22.236], [-2.181, 6.55, 22.225], [0.731, 5.095, 22.239], [-6.554, 5.095, 22.227], [-3.636, 3.637, 22.23], [-0.726, 2.18, 22.237], [-5.826, 10.193, 23.509], [-2.911, 8.736, 23.499], [0.004, 7.277, 23.5], [-7.283, 7.28, 23.504], [-4.369, 5.821, 23.487], [-1.451, 4.358, 23.498], [-4.37, 13.104, 23.505], [-1.458, 11.647, 23.495], [1.46, 10.187, 23.497], [-3.656, 10.916, 24.807], [-0.734, 9.458, 24.778], [2.192, 7.996, 24.811], [-5.092, 8.026, 24.794], [-2.179, 6.539, 24.779], [0.733, 5.095, 24.808], [-6.556, 5.1, 24.777], [-3.627, 3.636, 24.784], [-0.73, 2.185, 24.805]]}, "structure_relaxed_in_r2scan": {"lattice_angstrom": [[4.37, 8.74, 0.0], [-8.74, 4.37, 0.0], [0.666, -1.18, 41.39]], "species": ["Si", "Si", "Si", "Si", "Si", "Si", "Si", "Si", "Si", "Mo", "Mo", "Mo", "Mo", "Mo", "Mo", "Mo", "Mo", "Mo", "Si", "Si", "Si", "Si", "Si", "Si", "Al", "Al", "Al", "Al", "Al", "Al", "Sb", "Sb", "Sb", "Sb", "Sb", "Al", "Al", "Al", "Al", "Al", "Sb", "Sb", "Sb", "Sb", "Sb", "Al", "Al", "Al", "Al", "Al", "Sb", "Sb", "Sb", "Sb", "Sb", "Al", "Al", "Al", "Al", "Al", "Sb", "Sb", "Sb", "Sb", "Sb", "Al", "Al", "Al", "Al", "Al", "Sb", "Sb", "Sb", "Sb", "Sb", "Al", "Al", "Al", "Al", "Al", "Sb", "Sb", "Sb", "Sb", "Sb", "Al", "Al", "Al", "Al", "Al", "Sb", "Sb", "Sb", "Sb", "Sb", "Al", "Al", "Al", "Al", "Al", "Sb", "Sb", "Sb", "Sb", "Sb", "Al", "Al", "Al", "Al", "Al", "Si", "Si", "Si", "Si", "Si", "Si", "Si", "Si", "Mo", "Mo", "Mo", "Mo", "Mo", "Mo", "Mo", "Mo", "Mo", "Si", "Si", "Si", "Si", "Si", "Si", "Si", "Si", "Si", "Si", "Si", "Si", "Si", "Si", "Si", "Si", "Si", "Si", "Mo", "Mo", "Mo", "Mo", "Mo", "Mo", "Mo", "Mo", "Mo", "Si", "Si", "Si", "Si", "Si", "Si", "Si", "Si", "Si", "Si", "Si", "Si", "Si", "Si", "Si", "Si", "Si", "Si", "Mo", "Mo", "Mo", "Mo", "Mo", "Mo", "Mo", "Mo", "Mo", "Si", "Si", "Si", "Si", "Si", "Si", "Si", "Si", "Si"], "cartesian_positions_angstrom": [[-6.495, 4.09, -15.312], [-0.636, 8.464, -15.315], [-5.043, 7.04, -15.306], [0.794, 4.102, -15.31], [-3.576, 2.606, -15.294], [-0.674, 1.152, -15.268], [-3.573, 9.888, -15.253], [-2.107, 5.52, -15.246], [2.234, 7.024, -15.212], [-2.838, 7.698, -14.08], [-4.345, 4.826, -14.055], [-5.773, 9.183, -14.048], [1.502, 9.206, -14.057], [-4.278, 12.125, -14.0], [0.051, 6.275, -14.014], [-1.401, 3.273, -14.026], [-7.197, 6.323, -14.009], [-1.358, 10.626, -13.99], [-6.52, 4.093, -12.828], [-0.706, 8.405, -12.848], [0.722, 4.135, -12.862], [-3.65, 2.785, -12.811], [-4.924, 6.998, -12.814], [-0.464, 1.135, -12.746], [-3.56, 9.874, -12.634], [-2.15, 5.442, -12.557], [2.302, 7.013, -12.476], [-6.879, 6.631, -11.355], [-1.201, 10.759, -11.321], [-1.957, 2.241, -11.116], [-2.235, 8.542, -10.202], [2.165, 4.654, -10.146], [2.1, 8.504, -10.096], [-6.499, 4.299, -10.007], [-2.069, 4.637, -9.953], [-4.413, 8.732, -8.551], [4.307, 8.654, -8.545], [-0.07, 8.718, -8.518], [-4.286, 4.425, -8.484], [0.106, 4.466, -8.448], [-4.362, 2.192, -6.985], [-4.376, 6.588, -6.942], [-4.365, 10.892, -6.95], [0.007, 2.171, -7.015], [0.0, 6.601, -6.889], [2.185, 6.555, -5.408], [-2.185, 2.185, -5.408], [-2.185, 6.555, -5.408], [-2.185, 10.925, -5.408], [-6.555, 6.555, -5.408], [2.185, 8.74, -3.863], [-2.185, 4.37, -3.863], [-2.185, 8.74, -3.863], [-6.555, 4.37, -3.863], [2.185, 4.37, -3.863], [-4.37, 8.74, -2.318], [0.0, 0.0, -2.318], [0.0, 4.37, -2.318], [0.0, 8.74, -2.318], [-4.37, 4.37, -2.318], [-4.37, 10.925, -0.772], [0.0, 2.185, -0.772], [0.0, 6.555, -0.772], [-4.37, 2.185, -0.772], [-4.37, 6.555, -0.772], [-2.185, 6.555, 0.772], [-2.185, 10.925, 0.772], [-6.555, 6.555, 0.772], [2.185, 6.555, 0.772], [-2.185, 2.185, 0.772], [-2.185, 8.74, 2.318], [-6.555, 4.37, 2.318], [2.185, 4.37, 2.318], [2.185, 8.74, 2.318], [-2.185, 4.37, 2.318], [0.0, 4.37, 3.863], [0.0, 8.74, 3.863], [-4.37, 4.37, 3.863], [-4.37, 8.74, 3.863], [-4.37, 13.11, 3.863], [0.0, 6.555, 5.408], [-4.37, 2.185, 5.408], [-4.37, 6.555, 5.408], [-4.37, 10.925, 5.408], [0.0, 2.185, 5.408], [-6.564, 6.611, 6.986], [2.195, 6.496, 6.985], [-2.182, 2.141, 6.963], [-2.185, 6.553, 6.892], [-2.188, 10.966, 6.963], [-2.226, 8.716, 8.413], [-2.143, 4.389, 8.414], [2.21, 8.675, 8.529], [-6.58, 4.431, 8.529], [-6.554, 8.738, 8.67], [-0.068, 8.543, 9.939], [-4.302, 4.558, 9.94], [4.371, 8.735, 10.148], [-0.115, 4.456, 10.145], [-4.253, 8.646, 10.144], [0.001, 10.92, 11.103], [-0.223, 2.21, 11.682], [-4.144, 10.891, 11.682], [-4.125, 6.518, 11.777], [-0.243, 6.584, 11.778], [2.211, 6.305, 12.967], [-6.578, 6.794, 12.967], [-2.701, 1.809, 13.075], [-1.666, 11.302, 13.074], [-2.183, 6.546, 14.136], [-6.67, 4.922, 14.489], [2.308, 8.175, 14.489], [-3.624, 3.722, 14.516], [-0.741, 9.379, 14.516], [0.73, 4.971, 14.566], [-5.092, 8.124, 14.566], [-3.795, 11.0, 14.579], [-0.568, 2.094, 14.578], [-2.898, 1.462, 15.684], [-1.467, 11.634, 15.684], [-7.212, 7.255, 15.751], [-1.411, 4.33, 15.725], [2.85, 5.84, 15.752], [-2.951, 8.765, 15.725], [0.014, 7.277, 15.771], [-4.367, 13.103, 15.811], [-4.378, 5.82, 15.772], [-2.182, 6.548, 16.935], [-3.635, 3.655, 17.0], [2.141, 8.002, 17.018], [-6.505, 5.093, 17.018], [-0.728, 9.44, 17.0], [0.724, 5.07, 17.038], [-5.087, 8.026, 17.038], [-0.721, 2.202, 17.057], [-3.643, 10.893, 17.057], [-1.453, 11.642, 18.334], [1.46, 10.193, 18.334], [-4.367, 13.103, 18.358], [-2.904, 8.716, 18.322], [-0.013, 7.271, 18.317], [-5.829, 10.201, 18.346], [-4.35, 5.824, 18.318], [-1.458, 4.379, 18.322], [-7.275, 7.265, 18.345], [-3.634, 10.916, 19.618], [-0.727, 9.463, 19.604], [2.182, 8.005, 19.615], [-5.093, 8.005, 19.614], [-2.181, 6.548, 19.598], [0.73, 5.091, 19.613], [-6.546, 5.089, 19.615], [-3.638, 3.632, 19.604], [-0.729, 2.179, 19.616], [-1.447, 11.646, 20.889], [1.454, 10.187, 20.89], [-4.368, 13.102, 20.896], [-2.908, 8.729, 20.892], [-0.0, 7.273, 20.887], [-5.826, 10.187, 20.899], [-4.364, 5.822, 20.887], [-1.455, 4.366, 20.89], [-7.278, 7.279, 20.894], [-3.64, 10.917, 22.24], [-0.723, 9.457, 22.23], [2.185, 8.005, 22.237], [-5.095, 8.004, 22.238], [-2.181, 6.548, 22.228], [0.732, 5.093, 22.235], [-6.551, 5.093, 22.233], [-3.637, 3.636, 22.23], [-0.726, 2.177, 22.238], [-5.824, 10.19, 23.514], [-2.911, 8.738, 23.509], [0.002, 7.274, 23.495], [-7.281, 7.276, 23.5], [-4.364, 5.819, 23.496], [-1.451, 4.359, 23.504], [-4.368, 13.102, 23.502], [-1.455, 11.645, 23.499], [1.458, 10.188, 23.498], [-3.647, 10.915, 24.803], [-0.735, 9.462, 24.781], [2.199, 7.997, 24.804], [-5.092, 8.027, 24.803], [-2.176, 6.538, 24.786], [0.728, 5.09, 24.796], [-6.557, 5.09, 24.777], [-3.628, 3.635, 24.784], [-0.731, 2.175, 24.797]]}}, {"contact_face": "(001)", "contact_strains_percent": [-3.5, -3.5], "area_angstrom2": 38.2, "formula": "Al18Mo16Sb17Si29", "electron_barrier_eV": 1.21, "hole_barrier_eV": 0.37, "interface_energy_J_per_m2": 1.8, "k_mesh": [4, 4, 1], "largest_force_eV_per_angstrom": 0.09, "relaxation_settled": true, "thickest_mixed_layer_angstrom": 0.0, "contact_atoms": 45, "contact_atoms_over_3.6_angstrom_from_the_semiconductors": 29, "structure_from_the_learned_potential": {"lattice_angstrom": [[4.37, 4.37, 0.0], [-4.37, 4.37, 0.0], [-2.198, -0.06, 41.612]], "species": ["Si", "Si", "Si", "Si", "Mo", "Mo", "Mo", "Mo", "Si", "Si", "Al", "Sb", "Al", "Sb", "Sb", "Al", "Al", "Sb", "Sb", "Al", "Al", "Sb", "Sb", "Al", "Al", "Sb", "Sb", "Al", "Al", "Sb", "Sb", "Al", "Al", "Sb", "Sb", "Al", "Al", "Sb", "Sb", "Al", "Al", "Sb", "Sb", "Al", "Al", "Si", "Si", "Si", "Mo", "Mo", "Mo", "Mo", "Si", "Si", "Si", "Si", "Si", "Si", "Si", "Si", "Mo", "Mo", "Mo", "Mo", "Si", "Si", "Si", "Si", "Si", "Si", "Si", "Si", "Mo", "Mo", "Mo", "Mo", "Si", "Si", "Si", "Si"], "cartesian_positions_angstrom": [[2.122, 4.443, -15.448], [-0.068, 2.241, -15.411], [-0.039, 6.61, -15.405], [-2.245, 4.414, -15.39], [2.123, 2.265, -14.218], [4.282, 4.425, -14.177], [-0.04, 4.423, -14.171], [2.14, 6.598, -14.107], [2.112, 4.376, -12.827], [0.027, 2.235, -12.74], [-2.28, 4.525, -12.635], [-0.102, 6.619, -12.286], [-1.788, 2.195, -11.114], [2.174, 4.172, -10.077], [-2.192, 4.538, -9.947], [0.022, 4.391, -8.509], [4.34, 4.351, -8.51], [-0.014, 2.186, -6.973], [0.014, 6.557, -6.94], [-2.185, 2.185, -5.408], [2.185, 2.185, -5.408], [-2.185, 4.37, -3.863], [2.185, 4.37, -3.863], [0.0, 0.0, -2.318], [0.0, 4.37, -2.318], [0.0, 2.185, -0.772], [0.0, 6.555, -0.772], [2.185, 6.555, 0.772], [2.185, 2.185, 0.772], [-2.185, 4.37, 2.318], [2.185, 4.37, 2.318], [0.0, 0.0, 3.863], [0.0, 4.37, 3.863], [0.0, 2.185, 5.408], [0.0, 6.555, 5.408], [-2.179, 2.183, 6.965], [2.178, 2.185, 6.939], [-2.181, 4.388, 8.499], [2.19, 4.349, 8.502], [0.004, 4.402, 10.055], [0.007, 8.706, 10.056], [-0.165, 2.183, 11.46], [0.181, 6.554, 11.622], [2.157, 2.201, 12.732], [-0.225, 2.18, 14.113], [2.116, 4.366, 14.237], [-2.259, 4.373, 14.242], [0.032, 6.551, 14.303], [2.13, 2.184, 15.619], [-0.066, 4.393, 15.675], [4.304, 4.343, 15.677], [2.097, 6.554, 15.729], [-0.054, 2.181, 16.894], [2.116, 4.356, 16.921], [-2.253, 4.378, 16.921], [-0.086, 6.552, 16.948], [2.122, 6.552, 18.275], [4.301, 4.373, 18.266], [-0.07, 4.36, 18.266], [2.107, 2.182, 18.27], [-0.073, 6.552, 19.591], [2.115, 4.365, 19.598], [-2.255, 4.371, 19.598], [-0.068, 2.182, 19.593], [2.115, 6.552, 20.891], [4.3, 4.366, 20.891], [-0.07, 4.367, 20.89], [2.116, 2.182, 20.892], [-0.071, 6.551, 22.229], [2.113, 4.366, 22.23], [-2.256, 4.366, 22.23], [-0.071, 2.182, 22.229], [2.117, 2.181, 23.52], [-0.072, 4.37, 23.528], [4.298, 4.365, 23.526], [2.111, 6.552, 23.517], [-0.07, 6.56, 24.854], [2.12, 4.365, 24.854], [-2.264, 4.366, 24.855], [-0.069, 2.174, 24.847]]}, "structure_relaxed_in_r2scan": {"lattice_angstrom": [[4.37, 4.37, 0.0], [-4.37, 4.37, 0.0], [-2.188, -0.057, 41.599]], "species": ["Si", "Si", "Si", "Si", "Mo", "Mo", "Mo", "Mo", "Si", "Si", "Al", "Sb", "Al", "Sb", "Sb", "Al", "Al", "Sb", "Sb", "Al", "Al", "Sb", "Sb", "Al", "Al", "Sb", "Sb", "Al", "Al", "Sb", "Sb", "Al", "Al", "Sb", "Sb", "Al", "Al", "Sb", "Sb", "Al", "Al", "Sb", "Sb", "Al", "Al", "Si", "Si", "Si", "Mo", "Mo", "Mo", "Mo", "Si", "Si", "Si", "Si", "Si", "Si", "Si", "Si", "Mo", "Mo", "Mo", "Mo", "Si", "Si", "Si", "Si", "Si", "Si", "Si", "Si", "Mo", "Mo", "Mo", "Mo", "Si", "Si", "Si", "Si"], "cartesian_positions_angstrom": [[2.098, 4.451, -15.417], [-0.082, 2.233, -15.403], [-0.037, 6.598, -15.393], [-2.264, 4.408, -15.356], [2.121, 2.272, -14.207], [4.266, 4.407, -14.159], [-0.066, 4.421, -14.12], [2.139, 6.589, -14.009], [2.088, 4.385, -12.787], [0.065, 2.212, -12.723], [-2.312, 4.524, -12.596], [-0.082, 6.603, -12.195], [-1.67, 2.207, -11.055], [2.163, 4.172, -10.052], [-2.202, 4.57, -9.927], [0.009, 4.399, -8.491], [4.327, 4.345, -8.493], [-0.012, 2.187, -6.965], [0.011, 6.558, -6.928], [-2.185, 2.185, -5.408], [2.185, 2.185, -5.408], [-2.185, 4.37, -3.863], [2.185, 4.37, -3.863], [0.0, 0.0, -2.318], [0.0, 4.37, -2.318], [0.0, 2.185, -0.772], [0.0, 6.555, -0.772], [2.185, 6.555, 0.772], [2.185, 2.185, 0.772], [-2.185, 4.37, 2.318], [2.185, 4.37, 2.318], [0.0, 0.0, 3.863], [0.0, 4.37, 3.863], [0.0, 2.185, 5.408], [0.0, 6.555, 5.408], [-2.178, 2.181, 6.967], [2.179, 2.186, 6.938], [-2.181, 4.39, 8.495], [2.19, 4.347, 8.504], [0.001, 4.394, 10.053], [0.011, 8.705, 10.054], [-0.201, 2.179, 11.46], [0.244, 6.548, 11.628], [2.17, 2.256, 12.657], [-0.194, 2.17, 14.098], [2.129, 4.361, 14.207], [-2.247, 4.388, 14.226], [-0.037, 6.551, 14.305], [2.123, 2.185, 15.531], [-0.071, 4.379, 15.604], [4.303, 4.348, 15.611], [2.09, 6.55, 15.698], [-0.058, 2.18, 16.85], [2.111, 4.346, 16.875], [-2.258, 4.387, 16.876], [-0.099, 6.55, 16.905], [2.116, 6.551, 18.239], [4.297, 4.371, 18.236], [-0.073, 4.36, 18.236], [2.104, 2.182, 18.241], [-0.078, 6.551, 19.544], [2.111, 4.36, 19.559], [-2.259, 4.372, 19.56], [-0.07, 2.181, 19.542], [2.112, 6.551, 20.866], [4.296, 4.367, 20.868], [-0.074, 4.365, 20.867], [2.11, 2.181, 20.869], [-0.073, 6.551, 22.224], [2.11, 4.366, 22.223], [-2.259, 4.366, 22.222], [-0.075, 2.182, 22.23], [2.117, 2.179, 23.528], [-0.075, 4.371, 23.535], [4.297, 4.361, 23.534], [2.106, 6.553, 23.522], [-0.072, 6.561, 24.847], [2.116, 4.362, 24.857], [-2.27, 4.367, 24.857], [-0.068, 2.174, 24.851]]}}, {"contact_face": "(103)", "contact_strains_percent": [-0.2, -3.5], "area_angstrom2": 76.4, "formula": "Al36Mo28Sb32Si56", "electron_barrier_eV": 0.95, "hole_barrier_eV": 0.62, "interface_energy_J_per_m2": 2.1, "k_mesh": [4, 2, 1], "largest_force_eV_per_angstrom": 0.033, "relaxation_settled": true, "thickest_mixed_layer_angstrom": 0.0, "contact_atoms": 84, "contact_atoms_over_3.6_angstrom_from_the_semiconductors": 62, "structure_from_the_learned_potential": {"lattice_angstrom": [[4.37, 4.37, 0.0], [-8.74, 8.74, 0.0], [1.967, 1.455, 40.804]], "species": ["Si", "Si", "Si", "Si", "Si", "Si", "Mo", "Mo", "Si", "Si", "Mo", "Mo", "Mo", "Mo", "Mo", "Si", "Si", "Si", "Mo", "Si", "Si", "Si", "Si", "Si", "Al", "Al", "Al", "Al", "Sb", "Sb", "Sb", "Sb", "Al", "Al", "Al", "Al", "Sb", "Sb", "Sb", "Sb", "Al", "Al", "Al", "Al", "Sb", "Sb", "Sb", "Sb", "Al", "Al", "Al", "Al", "Sb", "Sb", "Sb", "Sb", "Al", "Al", "Al", "Al", "Sb", "Sb", "Sb", "Sb", "Al", "Al", "Al", "Al", "Sb", "Sb", "Sb", "Sb", "Al", "Al", "Al", "Al", "Sb", "Sb", "Sb", "Sb", "Al", "Al", "Al", "Al", "Sb", "Sb", "Sb", "Sb", "Al", "Al", "Al", "Al", "Si", "Si", "Si", "Si", "Si", "Si", "Mo", "Si", "Mo", "Si", "Mo", "Mo", "Mo", "Mo", "Si", "Mo", "Si", "Mo", "Si", "Si", "Si", "Si", "Si", "Si", "Si", "Si", "Si", "Si", "Mo", "Mo", "Mo", "Mo", "Si", "Si", "Si", "Si", "Si", "Si", "Si", "Si", "Mo", "Mo", "Mo", "Mo", "Si", "Si", "Si", "Si", "Si", "Si", "Si", "Si", "Mo", "Mo", "Mo", "Mo", "Si", "Si", "Si", "Si"], "cartesian_positions_angstrom": [[-0.127, 8.617, -15.661], [-5.594, 11.912, -15.588], [-1.948, 3.91, -15.612], [-7.803, 9.698, -15.571], [0.204, 6.06, -15.6], [-2.331, 6.444, -15.574], [0.591, 3.519, -15.619], [2.775, 5.706, -15.612], [-3.043, 11.552, -15.55], [-5.257, 9.34, -15.536], [-2.693, 8.983, -15.577], [-4.875, 6.807, -15.568], [1.048, 7.433, -13.728], [-1.19, 5.3, -13.643], [-4.452, 10.755, -13.616], [1.75, 2.345, -13.606], [-1.388, 7.855, -13.612], [-3.781, 5.518, -13.576], [-6.655, 8.57, -13.569], [-1.881, 10.358, -13.574], [-0.808, 2.762, -13.589], [3.913, 4.529, -13.518], [1.352, 4.933, -13.565], [-4.12, 8.225, -13.426], [-2.633, 6.746, -11.684], [2.235, 6.415, -11.551], [-3.056, 10.883, -11.392], [-5.841, 10.916, -11.381], [-2.139, 4.419, -10.207], [-6.581, 8.699, -10.098], [-2.211, 8.766, -9.993], [2.212, 4.321, -9.935], [-4.312, 4.371, -8.569], [-0.053, 4.4, -8.508], [-4.392, 8.672, -8.482], [-8.711, 8.78, -8.446], [-0.0, 2.229, -6.941], [0.008, 6.582, -6.976], [-4.372, 6.507, -6.95], [-4.373, 10.905, -6.97], [-2.185, 10.925, -5.408], [2.185, 2.185, -5.408], [-2.185, 2.185, -5.408], [-2.185, 6.555, -5.408], [-6.555, 8.74, -3.863], [2.185, 4.37, -3.863], [-2.185, 4.37, -3.863], [-2.185, 8.74, -3.863], [0.0, 8.74, -2.318], [-4.37, 8.74, -2.318], [0.0, 0.0, -2.318], [0.0, 4.37, -2.318], [-4.37, 6.555, -0.772], [-4.37, 10.925, -0.772], [0.0, 2.185, -0.772], [0.0, 6.555, -0.772], [-2.185, 2.185, 0.772], [-2.185, 6.555, 0.772], [-2.185, 10.925, 0.772], [2.185, 2.185, 0.772], [-2.185, 4.37, 2.318], [-2.185, 8.74, 2.318], [-6.555, 8.74, 2.318], [2.185, 4.37, 2.318], [0.0, 0.0, 3.863], [0.0, 4.37, 3.863], [-4.37, 4.37, 3.863], [-4.37, 8.74, 3.863], [0.0, 2.185, 5.408], [0.0, 6.555, 5.408], [-4.37, 6.555, 5.408], [-4.37, 10.925, 5.408], [-2.202, 10.867, 6.96], [2.198, 2.231, 6.961], [-2.18, 2.158, 6.942], [-2.191, 6.59, 6.939], [-2.193, 4.378, 8.426], [-6.552, 8.731, 8.43], [2.261, 4.4, 8.566], [-2.273, 8.706, 8.577], [-0.021, 4.413, 9.962], [0.006, 8.743, 9.971], [-8.6, 8.774, 10.107], [-4.524, 8.668, 10.131], [0.051, 6.581, 11.487], [-4.378, 10.911, 11.58], [0.166, 2.345, 11.628], [-4.497, 6.39, 11.706], [2.286, 6.11, 12.866], [-2.164, 6.934, 12.909], [2.344, 3.326, 12.935], [-2.373, 9.751, 12.953], [-5.321, 8.553, 14.986], [0.096, 5.242, 14.985], [-2.12, 3.043, 15.041], [-7.964, 8.906, 15.036], [-0.269, 7.871, 15.047], [-3.195, 10.804, 15.088], [0.434, 2.681, 15.067], [-2.474, 5.648, 15.058], [-4.972, 6.026, 15.091], [-5.783, 11.042, 15.128], [-2.78, 8.223, 15.123], [2.615, 4.845, 15.125], [0.884, 6.648, 17.066], [-1.297, 4.462, 17.065], [1.226, 4.069, 17.033], [-6.751, 7.753, 17.097], [-0.933, 1.912, 17.048], [-4.57, 9.93, 17.103], [-1.994, 9.592, 17.054], [-4.204, 7.389, 17.056], [-7.151, 10.275, 17.079], [-1.648, 7.028, 17.072], [-3.85, 4.837, 17.076], [-4.936, 12.474, 17.092], [-5.98, 9.155, 19.115], [-0.522, 5.873, 19.091], [-3.794, 11.338, 19.112], [-2.703, 3.689, 19.089], [-3.061, 6.237, 19.115], [2.393, 2.95, 19.125], [-0.873, 8.424, 19.124], [0.21, 0.768, 19.126], [-0.147, 3.31, 19.111], [-3.415, 8.779, 19.121], [2.035, 5.491, 19.103], [-5.604, 6.598, 19.124], [0.991, 2.176, 21.134], [-2.287, 7.643, 21.136], [3.173, 4.362, 21.134], [-4.469, 5.46, 21.135], [-4.833, 8.004, 21.154], [0.627, 4.722, 21.133], [-2.648, 10.189, 21.153], [-1.557, 2.537, 21.132], [-1.917, 5.085, 21.142], [-5.192, 10.548, 21.162], [0.268, 7.27, 21.139], [-7.38, 8.36, 21.163], [-0.781, 3.945, 23.157], [-4.056, 9.415, 23.185], [1.407, 6.133, 23.149], [-6.249, 7.227, 23.191], [-6.601, 9.769, 23.166], [-1.139, 6.497, 23.151], [-4.42, 11.952, 23.174], [-3.328, 4.306, 23.148], [-3.693, 6.858, 23.195], [1.781, 3.569, 23.18], [-1.5, 9.037, 23.196], [-0.404, 1.383, 23.178]]}, "structure_relaxed_in_r2scan": {"lattice_angstrom": [[4.37, 4.37, 0.0], [-8.74, 8.74, 0.0], [1.997, 1.353, 40.785]], "species": ["Si", "Si", "Si", "Si", "Si", "Si", "Mo", "Mo", "Si", "Si", "Mo", "Mo", "Mo", "Mo", "Mo", "Si", "Si", "Si", "Mo", "Si", "Si", "Si", "Si", "Si", "Al", "Al", "Al", "Al", "Sb", "Sb", "Sb", "Sb", "Al", "Al", "Al", "Al", "Sb", "Sb", "Sb", "Sb", "Al", "Al", "Al", "Al", "Sb", "Sb", "Sb", "Sb", "Al", "Al", "Al", "Al", "Sb", "Sb", "Sb", "Sb", "Al", "Al", "Al", "Al", "Sb", "Sb", "Sb", "Sb", "Al", "Al", "Al", "Al", "Sb", "Sb", "Sb", "Sb", "Al", "Al", "Al", "Al", "Sb", "Sb", "Sb", "Sb", "Al", "Al", "Al", "Al", "Sb", "Sb", "Sb", "Sb", "Al", "Al", "Al", "Al", "Si", "Si", "Si", "Si", "Si", "Si", "Mo", "Si", "Mo", "Si", "Mo", "Mo", "Mo", "Mo", "Si", "Mo", "Si", "Mo", "Si", "Si", "Si", "Si", "Si", "Si", "Si", "Si", "Si", "Si", "Mo", "Mo", "Mo", "Mo", "Si", "Si", "Si", "Si", "Si", "Si", "Si", "Si", "Mo", "Mo", "Mo", "Mo", "Si", "Si", "Si", "Si", "Si", "Si", "Si", "Si", "Mo", "Mo", "Mo", "Mo", "Si", "Si", "Si", "Si"], "cartesian_positions_angstrom": [[-0.103, 8.671, -15.61], [-5.559, 11.986, -15.551], [-1.942, 3.979, -15.531], [-7.807, 9.762, -15.516], [0.205, 6.13, -15.514], [-2.332, 6.501, -15.508], [0.6, 3.588, -15.516], [2.783, 5.778, -15.562], [-3.035, 11.632, -15.497], [-5.249, 9.42, -15.477], [-2.665, 9.042, -15.478], [-4.868, 6.889, -15.516], [1.055, 7.512, -13.635], [-1.261, 5.384, -13.452], [-4.414, 10.817, -13.592], [1.843, 2.402, -13.623], [-1.367, 7.886, -13.6], [-3.82, 5.587, -13.548], [-6.679, 8.69, -13.442], [-1.862, 10.497, -13.543], [-0.817, 2.829, -13.566], [3.862, 4.596, -13.446], [1.332, 5.006, -13.522], [-4.16, 8.276, -13.39], [-2.694, 6.872, -11.693], [2.474, 6.159, -11.619], [-3.045, 10.881, -11.364], [-5.848, 10.875, -11.383], [-2.146, 4.361, -10.402], [-6.597, 8.687, -10.054], [-2.235, 8.77, -9.929], [2.183, 4.227, -9.856], [-4.27, 4.368, -8.625], [-0.125, 4.368, -8.542], [-4.417, 8.662, -8.44], [-8.734, 8.759, -8.405], [-0.012, 2.226, -6.929], [0.007, 6.57, -7.009], [-4.365, 6.475, -6.949], [-4.372, 10.892, -6.937], [-2.185, 10.925, -5.408], [2.185, 2.185, -5.408], [-2.185, 2.185, -5.408], [-2.185, 6.555, -5.408], [-6.555, 8.74, -3.863], [2.185, 4.37, -3.863], [-2.185, 4.37, -3.863], [-2.185, 8.74, -3.863], [0.0, 8.74, -2.318], [-4.37, 8.74, -2.318], [0.0, 0.0, -2.318], [0.0, 4.37, -2.318], [-4.37, 6.555, -0.772], [-4.37, 10.925, -0.772], [0.0, 2.185, -0.772], [0.0, 6.555, -0.772], [-2.185, 2.185, 0.772], [-2.185, 6.555, 0.772], [-2.185, 10.925, 0.772], [2.185, 2.185, 0.772], [-2.185, 4.37, 2.318], [-2.185, 8.74, 2.318], [-6.555, 8.74, 2.318], [2.185, 4.37, 2.318], [0.0, 0.0, 3.863], [0.0, 4.37, 3.863], [-4.37, 4.37, 3.863], [-4.37, 8.74, 3.863], [0.0, 2.185, 5.408], [0.0, 6.555, 5.408], [-4.37, 6.555, 5.408], [-4.37, 10.925, 5.408], [-2.205, 10.874, 6.956], [2.2, 2.228, 6.961], [-2.181, 2.167, 6.942], [-2.188, 6.577, 6.94], [-2.174, 4.374, 8.427], [-6.564, 8.731, 8.42], [2.251, 4.402, 8.553], [-2.278, 8.707, 8.55], [-0.01, 4.387, 9.986], [0.007, 8.738, 9.935], [-8.614, 8.776, 10.097], [-4.53, 8.664, 10.109], [0.031, 6.588, 11.457], [-4.382, 10.907, 11.556], [0.17, 2.308, 11.663], [-4.476, 6.387, 11.66], [2.246, 6.156, 12.905], [-2.168, 6.967, 12.899], [2.355, 3.343, 12.942], [-2.364, 9.832, 12.968], [-5.3, 8.536, 15.064], [0.064, 5.161, 14.993], [-2.096, 3.063, 15.064], [-8.037, 8.82, 15.092], [-0.273, 7.947, 15.156], [-3.147, 10.797, 15.12], [0.47, 2.592, 14.985], [-2.425, 5.688, 15.089], [-4.928, 6.044, 15.067], [-5.789, 11.099, 15.202], [-2.757, 8.244, 15.104], [2.598, 4.857, 15.143], [0.859, 6.657, 17.047], [-1.308, 4.456, 17.082], [1.217, 4.066, 17.035], [-6.747, 7.762, 17.114], [-0.944, 1.919, 17.052], [-4.579, 9.948, 17.094], [-1.993, 9.598, 17.064], [-4.191, 7.402, 17.069], [-7.163, 10.273, 17.102], [-1.665, 7.042, 17.092], [-3.842, 4.868, 17.117], [-4.958, 12.503, 17.141], [-5.972, 9.157, 19.134], [-0.518, 5.873, 19.106], [-3.787, 11.34, 19.129], [-2.703, 3.68, 19.107], [-3.05, 6.235, 19.129], [2.395, 2.951, 19.134], [-0.871, 8.425, 19.141], [0.216, 0.771, 19.14], [-0.146, 3.31, 19.135], [-3.408, 8.781, 19.152], [2.037, 5.494, 19.131], [-5.595, 6.6, 19.155], [1.006, 2.168, 21.158], [-2.27, 7.631, 21.161], [3.188, 4.35, 21.155], [-4.45, 5.444, 21.159], [-4.812, 7.991, 21.18], [0.646, 4.711, 21.164], [-2.628, 10.178, 21.183], [-1.542, 2.523, 21.161], [-1.897, 5.069, 21.182], [-5.173, 10.54, 21.193], [0.285, 7.258, 21.175], [-7.364, 8.349, 21.198], [-0.75, 3.919, 23.187], [-4.023, 9.391, 23.207], [1.433, 6.108, 23.19], [-6.214, 7.205, 23.212], [-6.564, 9.746, 23.206], [-1.109, 6.478, 23.204], [-4.388, 11.932, 23.217], [-3.299, 4.275, 23.199], [-3.66, 6.827, 23.237], [1.812, 3.548, 23.219], [-1.464, 9.019, 23.236], [-0.374, 1.358, 23.214]]}}], "notes_on_the_results": {"notes": ["the chemical potentials given are in the middle of the range that the two crystals allow; the search could add or remove atoms at those, as if from a reservoir, and the interface energy includes what that gained; had the two crystals been their only source, with pure elements left over, the same cells would give about 2.2 J/m², or less if those elements reacted in turn"]}, "run_times": ["structure search with the learned potential PET-MAD, 4 runs (72 to 190 atoms): 347 to 912 s each on 16 vCPUs (AMD EPYC).", "r²SCAN relaxation in our DFT code, 3 runs (80 to 190 atoms): 50 to 318 s each on 16 vCPUs (AMD EPYC, Intel Xeon).", "r²SCAN single point in our DFT code (190 atoms): 375 s on 60 vCPUs (AMD EPYC).", "r²SCAN single point in our DFT code, 2 runs (80 to 152 atoms): 50 to 89 s each on 16 vCPUs (AMD EPYC)."]}